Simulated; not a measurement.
{"formula": "BaSr(O2)2", "space_group": "C2/m", "property": "quasiparticle band gap", "method": {"name": "G₀W₀ from r²SCAN, without phonons or spin–orbit coupling, but for the values that name the coupling", "program": "dft", "known_error": "In our tests on 25 oxides such as SnO₂, CaO and LaAlO₃, G₀W₀ from r²SCAN missed 12 measured band gaps by 0.4 eV on average, either way, and lay 0.3 above 13 edges of absorption."}, "notes": ["For the gap with spin–orbit coupling, each band edge is moved as the coupling moves it in r²SCAN.", "Excitons absorb light below this gap: by some tens of meV in a covalent semiconductor, by up to several tenths of an eV in an oxide, and by 1 to 4 eV where molecular ions or separate groups, such as NO₂⁻ or VO₄³⁻, hold them.", "The DFT code gives the quasiparticle levels, and our own scripts extrapolate them in plane waves and k-points and interpolate them onto a denser mesh of k-points.", "Coordinates of k are in the reciprocal axes of the conventional cell."], "values": {"band_gap_eV": 5.78, "gap_type": "direct, or nearly so", "valence_top_at": "zone-boundary point k = (1, 0, 0)", "conduction_bottom_at": "zone-boundary point k = (1, 0, 0)", "least_direct_gap_eV": 5.78, "numerical_error_eV": 0.13, "quasiparticle_weight_at_valence_top": 0.77, "quasiparticle_weight_at_conduction_bottom": 0.85, "gap_between_the_same_states_in_r²SCAN_eV": 3.58, "gap_between_the_same_states_with_bare_exchange_eV": 13.3, "band_gap_with_spin_orbit_eV": 5.78, "least_direct_gap_with_spin_orbit_eV": 5.78}, "structure": {"cell": {"a": 6.689, "b": 5.196, "c": 5.378, "beta": 91.02}, "sites": [["Ba", "2a", 0, 0, 0], ["Sr", "2d", 0, 0.5, 0.5], ["O", "4i", 0.1111, 0, 0.4974], ["O", "4i", 0.3957, 0, 0.044]], "relaxed_in": "r²SCAN", "starting_structure": "a calculated one from the Open Quantum Materials Database"}, "ground_state": {"method": "r²SCAN", "program": "dft", "energy_above_hull_meV_per_atom": 37, "band_gap_eV": 3.5, "magnetic_order": "none"}, "notes_on_the_results": {"notes": ["Other k-points, in another valley or along a flat band, lie so near an edge in energy that whether the gap is direct is too close to tell. Taken at face value, the valence band is 0.02 eV lower at the zone-boundary point k = (1, 0, −0.5) than at the zone-boundary point k = (1, 0, 0), and the conduction band is 0.17 eV higher at a point near k = (0.67, 0, 0) than at the zone-boundary point k = (1, 0, 0).", "In r²SCAN the conduction-band bottom lies elsewhere, at the zone-boundary point k = (0.5, 0.5, −0.5). G₀W₀ puts the band there 0.29 eV above its own bottom.", "On 64 k-points, with the screening and the empty bands cut off at 100 eV, G₀W₀'s gap is an unconverged 5.09 eV. Extrapolating the mesh, from 32 and 64 points, changes that by 0.00 eV. Extrapolating the basis, by runs with harder PAW files and cutoffs of up to 260 eV on a coarser mesh, and by a remainder that is fitted to higher cutoffs in small cells, changes it by +0.68 eV. The numerical error is about ±0.13 eV, mostly from the basis.", "Spin–orbit coupling changes r²SCAN's gap by under 0.02 eV."]}, "run_times": {"this_property": ["G₀W₀@r²SCAN quasiparticle energies with their ground state, 6 runs (6 atoms): from 6 s (2×2×2 k-mesh, 234 bands, 100 eV screening cutoff) to 26 s (2×2×2 k-mesh, 912 bands, 260 eV screening cutoff) on 4 vCPUs (AMD EPYC), summing to 86 s.", "r²SCAN single point with band energies (6 atoms, 108 k-points, bands at 18 k-points): 6 s on 4 vCPUs (AMD EPYC).", "r²SCAN+SOC single point with band energies (6 atoms, 108 k-points, with a search for the band edges over many further k-points): 8 s on 16 vCPUs (AMD EPYC).", "Together these used 8.3 vCPU-minutes."]}}